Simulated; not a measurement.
{"formula": "LiIn(CO3)2", "space_group": "R-3", "property": "spin–orbit splittings at the band edges", "method": {"name": "r²SCAN with spin–orbit coupling", "program": "dft", "known_error": "In our tests on 11 semiconductors with no atom heavier than tellurium, r²SCAN's split-off energies were typically 5% under the measured ones (in Carrier and Wei, arXiv:cond-mat/0403409), while its gaps are usually too narrow, and its spin splittings have had only one test against measurement (Sakano et al., arXiv:1205.3005)."}, "notes": ["The bands, and so the gap, were made self-consistent with spin–orbit coupling, with no atom moved.", "The crystal has an inversion, which with time reversal keeps every level twofold, so no band's spins are split.", "Coordinates of k are in the reciprocal axes of the conventional cell.", "The remaining notes are on the crystal's structure and ground state.", "The gap in r²SCAN is typically 20 to 30% too narrow, by our tests."], "structure": {"cell": {"a": 4.738, "c": 15.308}, "sites": [["Li", "3a", 0, 0, 0], ["In", "3b", 0, 0, 0.5], ["C", "6c", 0, 0, 0.2487], ["O", "18f", 0.0072, 0.2747, 0.7511]], "relaxed_in": "r²SCAN", "starting_structure": "a guess, made by putting other elements into another crystal's structure, and relaxing or resizing it with learned potentials"}, "values": {"r²SCAN_gap_without_the_coupling_eV": 4.18, "r²SCAN_gap_with_the_coupling_eV": 4.18, "valence_top_at": "near k = (0.1, 0.44, 0.85)", "conduction_bottom_at": "zone-boundary point k = (0, 0, 1.5)", "valence_spin_splitting_meV": 0, "valence_spin_splitting_coefficient_α_eV_Å": 0, "conduction_spin_splitting_meV": 0, "conduction_spin_splitting_coefficient_α_eV_Å": 0}, "ground_state": {"method": "r²SCAN", "program": "dft", "energy_above_hull_meV_per_atom": 0, "magnetic_order": "none"}, "notes_on_the_results": {"notes": ["Without the coupling, neither edge is a threefold level that lies clear of the other bands, so no split-off energy is given."]}, "run_times": {"this_property": ["r²SCAN+SOC single point with band energies (10 atoms, 100 k-points, with a search for the band edges over many further k-points): 7 s on 16 vCPUs (Intel Xeon)."]}}